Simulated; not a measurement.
{"what": "The passage of one Ti atom through monolayer 1H-WSe₂ with two neighbouring Se vacancies in the upper face.", "series": ["Metals through monolayer 1H-WSe₂ with two neighbouring Se vacancies in the upper face (the metal changes)", "Ti through openings in monolayer 1H-WSe₂ (the opening changes)"], "method": "Plane-wave PAW DFT in our DFT code, with a smooth cutoff about 450 eV, Gaussian smearing of 0.01 eV, a dipole correction and a search for lower electronic states at each minimum and top. Structures, and every value that names no other method, are from r²SCAN+rVV10 on Γ alone, at its own lattice constant. The values of HSE06+rVV10, rev-vdW-DF2, RPBE are single points at those structures, and not their own minima or saddles. HSE06's rVV10 has our DFT code's own fitted damping. RPBE has no dispersion. Each value under energies includes the change that r²SCAN+rVV10 gave on a Γ-centred 3×3 k-mesh. The periodic cell is neutral, with one guest, and the sheet free-standing, with no substrate, metal film or field. Energies are static, with no zero-point or thermal terms, and with collinear spin and no spin–orbit coupling.", "search": "The learned potential PET-MAD-S 1.6 proposed the structures: it dropped the atom on up to ten spots of each face (or of one, where they're alike) and put it at 16 random places in the sheet, all within 2.3 Å of the defect's middle, and relaxed 14 ways through, of which 1 had its minima relaxed in DFT. The minima and tops given here were then relaxed in r²SCAN+rVV10, with every atom free and the cell fixed, the tops by a climbing elastic band. The atom was also dropped into the widest channel in r²SCAN+rVV10 itself. The path is the lowest over all those hops, which may be joined through copies by symmetry. Hops that looked far lower than the highest weren't climbed. No path was tried on which the atom stays behind in place of one of the sheet's, so a lower route may exist.", "lab_check": "The barriers are unchecked, as we found no measured one for a metal's passage through a known opening. Against related measurements, mostly on supported sheets or bulk crystals, r²SCAN+rVV10 missed two of our marks. Taking a top under the free atom's energy plus 0.3 eV as passable, it gave 4 of 5 reported outcomes (3 of them inferred with DFT's help), but not the only one that was blocked, Au at bilayer silica. For K on graphene it gave a binding 46% (0.46 eV) stronger, and a height just over 7% lower, than those on graphite, against marks of 25% and 7%. It met our marks on 6 bond lengths in graphene's holes (1.2% off on average; 4 are EXAFS fits of N-doped carbon powders) and on adatoms' sites and magnetism (5 of 6 right, but not Co's site).", "known_errors": "The search can miss a lower path or minimum. A second one, with other random starts and twice the effort, moved 5 of 58 random cases' barriers by over 0.1 eV: one down by 0.4 eV (53%), and four up by 8 to 14%. Another learned potential led DFT to a barrier over 0.1 eV lower in 2 of 27 (by 4 to 5%), and to such a deeper minimum in 1 of 28 (by 7% of its binding). Cells about twice as large moved 10 barriers by 0.05 eV on average (1.5% of their mean, but 45% of the smallest), and their binding energies by up to 7%, though the cases that depend most on the k-mesh weren't among them. In 4 cases VASP, on the same structures, differed by up to 0.02 eV in the barrier (at most 8%) and up to 0.13 eV in the binding energy (29% of that one).", "definitions": "A minimum counts if the guest has pulled none of the sheet's atoms from its place and lies within 3.1 Å of the defect's axis, or else only where no other was found. A landing is the lowest such one that an atom dropped from that side relaxed into, which can lie within the sheet, or at which the proposed paths stopped at over 2.2 Å from the middle on that side, if the way from there has the same top. A barrier is the path's top over that landing, so it leaves out the energy to get away again afterwards. The binding energy is the free atom's and the empty sheet's, less that of the deepest minimum that counts, which needn't lie on the path. A height is over the sheet's middle plane, as that lies about the atom. The solid metal is hcp Ti.", "doubts": ["Some of these results are doubtful; see the notes after them."], "empty_sheet": {"cell": "W27Se52", "unstrained_lattice_constant_A": 3.299, "faces_are_alike": false, "widest_straight_channel_radius_to_the_nuclei_A": 1.67, "cell_moment_muB": {"r²SCAN+rVV10": 0.0, "HSE06+rVV10": 0.0, "rev-vdW-DF2": 0.0, "RPBE": 0.0}, "highest_filled_and_lowest_empty_level_from_the_upper_vacuum_eV": {"r²SCAN+rVV10": [-5.39, -4.25], "HSE06+rVV10": [-5.62, -4.1]}, "about": "This is the lowest form that was found from starts near the plain cut. One whose atoms have hopped to other sites could be lower.", "largest_move_as_the_opening_relaxed_A": 0.35}, "free_atom_moment_muB": {"r²SCAN+rVV10": 4.0, "HSE06+rVV10": 2.0, "rev-vdW-DF2": 3.47, "RPBE": 3.67}, "energies": {"barrier_from_above_eV": {"r²SCAN+rVV10": 3.59, "HSE06+rVV10": 3.68, "rev-vdW-DF2": 3.45, "RPBE": 3.45}, "barrier_from_below_eV": {"r²SCAN+rVV10": 0.66, "HSE06+rVV10": 0.58, "rev-vdW-DF2": 0.6, "RPBE": 0.56}, "binding_energy_eV": {"r²SCAN+rVV10": 5.12, "HSE06+rVV10": 5.0, "rev-vdW-DF2": 5.5, "RPBE": 4.74}, "top_over_the_free_atom_eV": {"r²SCAN+rVV10": -1.54, "HSE06+rVV10": -1.31, "rev-vdW-DF2": -2.05, "RPBE": -1.3}, "deepest_minimum_over_the_solid_metal_eV": {"r²SCAN+rVV10": -0.25}, "top_over_the_solid_metal_eV": {"r²SCAN+rVV10": 3.34}, "deepest_minimum_over_an_adatom_on_the_perfect_sheet_eV": {"r²SCAN+rVV10": -3.58, "HSE06+rVV10": -3.64, "rev-vdW-DF2": -3.75, "RPBE": -3.56}, "top_over_an_adatom_on_the_perfect_sheet_eV": {"r²SCAN+rVV10": 0.01, "HSE06+rVV10": 0.05, "rev-vdW-DF2": -0.3, "RPBE": -0.12}}, "agreement": {"barrier_from_above": "The 4 functionals span 0.23 eV (6% of r²SCAN+rVV10's value), and agree on the sign.", "binding_energy": "The 4 functionals span 0.76 eV (15% of r²SCAN+rVV10's value), and agree on the sign.", "top_over_the_free_atom": "The 4 functionals span 0.75 eV (49% of r²SCAN+rVV10's value), and agree on the sign."}, "rates": {"about": "log₁₀ of the passages a second of an atom at the upper landing, by Arrhenius's law with an assumed, and not calculated, attempt frequency of 10¹³ per second. It leaves out getting away on the far side, and the atom's leaving by easier ways.", "at_100_C": {"r²SCAN+rVV10": -35.5, "HSE06+rVV10": -36.7, "rev-vdW-DF2": -33.6, "RPBE": -33.6, "spread_in_decades": 3.1}, "at_400_C": {"r²SCAN+rVV10": -13.9, "HSE06+rVV10": -14.6, "rev-vdW-DF2": -12.8, "RPBE": -12.8, "spread_in_decades": 1.7}}, "landing_from_above": {"height_A": 1.85, "nearest_neighbours_A": {"W": [2.58, 2.62, 2.65], "Se": [2.82, 2.95]}, "guest_hirshfeld_moment_muB": 0.0, "guest_bader_charge_e": 1.12, "largest_move_of_a_sheet_atom_A": 0.11, "cell_moment_muB": {"r²SCAN+rVV10": 0.0, "HSE06+rVV10": 0.0, "rev-vdW-DF2": 0.0, "RPBE": 0.0}, "highest_filled_and_lowest_empty_level_from_the_upper_vacuum_eV": {"r²SCAN+rVV10": [-5.04, -3.99], "HSE06+rVV10": [-5.3, -3.8]}}, "landing_from_below": {"height_A": -2.24, "nearest_neighbours_A": {"Se": [2.31, 2.38, 2.38], "W": [2.48]}, "guest_hirshfeld_moment_muB": 0.0, "guest_bader_charge_e": 1.35, "sheet_bonds_opened": ["Se–W from 2.51 to 3.71 Å"], "largest_move_of_a_sheet_atom_A": 0.75, "cell_moment_muB": {"r²SCAN+rVV10": 0.0, "HSE06+rVV10": 0.0, "rev-vdW-DF2": 0.0, "RPBE": 0.0}, "highest_filled_and_lowest_empty_level_from_the_upper_vacuum_eV": {"r²SCAN+rVV10": [-5.24, -4.38], "HSE06+rVV10": [-5.49, -4.25]}}, "top_of_the_path": {"height_A": -2.37, "nearest_neighbours_A": {"Se": [2.33, 2.36, 2.36], "W": [2.58, 3.13, 3.19]}, "guest_hirshfeld_moment_muB": 0.1, "guest_bader_charge_e": 1.25, "largest_move_of_a_sheet_atom_A": 0.59, "cell_moment_muB": {"r²SCAN+rVV10": 0.0, "HSE06+rVV10": 2.0, "rev-vdW-DF2": 0.0, "RPBE": 0.0}, "highest_filled_and_lowest_empty_level_from_the_upper_vacuum_eV": {"r²SCAN+rVV10": [-4.72, -4.28], "HSE06+rVV10": [-5.2, -4.18]}, "energy_of_bending_the_sheet_alone_eV": 2.76}, "path": {"about": "From above to below, in r²SCAN+rVV10, without the finer mesh. Energies count from the landing from above, and the images' include the smearing's entropy.", "steps": [{"minimum_eV": 0.0, "height_A": 1.85, "nearest_neighbours_A": {"W": [2.58, 2.62, 2.65], "Se": [2.82, 2.95]}}, {"hop": "climbed", "top_eV": 3.2, "images_height_A": [1.85, 1.3, 1.05, 0.44, 0.08, -0.55, -1.29, -1.58, -1.51], "images_eV": [0.0, 1.17, 1.69, 2.4, 2.56, 3.2, 2.8, 2.73, 2.71], "images_cell_moment_muB": [0.0, 0.0, 0.0, 0.0, 0.0, 0.0, 0.0, 0.0, 0.0]}, {"minimum_eV": 2.71, "height_A": -1.51, "nearest_neighbours_A": {"Se": [2.34, 2.47, 2.59, 2.7], "W": [2.45, 2.66, 3.12]}}, {"hop": "climbed", "top_eV": 3.56, "images_height_A": [-1.51, -1.67, -1.87, -2.14, -2.37, -3.13], "images_eV": [2.71, 2.77, 3.01, 3.28, 3.56, 3.11], "images_cell_moment_muB": [0.0, 0.0, 0.0, 0.0, 2.0, 2.0]}, {"minimum_eV": 3.11, "height_A": -3.13, "nearest_neighbours_A": {"Se": [2.46, 2.49, 2.49], "W": [3.41]}}, {"hop": "climbed", "top_eV": 3.49, "images_height_A": [-3.13, -3.21, -3.16, -2.7, -2.24], "images_eV": [3.11, 3.49, 2.97, 3.2, 2.91], "images_cell_moment_muB": [2.0, 2.0, 2.0, 0.0, 0.0], "its_dips_relaxed": [{"minimum_eV": 2.94, "height_A": -3.17, "nearest_neighbours_A": {"Se": [2.47, 2.49, 2.49], "W": [3.13]}}]}, {"minimum_eV": 2.91, "height_A": -2.24, "nearest_neighbours_A": {"Se": [2.31, 2.38, 2.38], "W": [2.48]}}], "crosses_this_far_from_the_axis_A": 0.5}, "structures": {"about": "Cartesian positions in Å, from r²SCAN+rVV10, of the guest and of 24 of the sheet's atoms about its way.", "cell": [[14.846, 8.572, 0.0], [-14.846, 8.572, 0.0], [0.0, 0.0, 17.0]], "empty": ["W 2.30 -0.55 -0.15", "Se 3.95 -1.41 1.60", "Se 4.11 -1.41 -1.70", "Se -3.97 1.44 1.63", "Se -4.11 1.45 -1.69", "W -0.72 -0.41 -0.25", "Se 0.80 -1.45 -1.93", "W -2.35 2.32 -0.11", "Se -0.86 1.42 -1.93", "Se -2.41 4.18 1.62", "W 0.68 2.27 -0.15", "Se 2.18 1.26 1.59", "Se 2.45 1.41 -1.73", "Se 0.75 4.13 1.60", "Se 0.83 4.26 -1.70", "W 4.04 2.34 0.04", "W -2.40 -3.26 -0.02", "Se -0.74 -4.16 1.63", "Se -0.80 -4.28 -1.69", "W 0.84 -3.19 -0.11", "Se 2.41 -4.18 1.62", "W -4.03 -0.44 -0.02", "Se -2.20 -1.27 1.57", "Se -2.45 -1.41 -1.76"], "landing_from_above": ["Ti -0.81 1.20 1.62", "W 2.32 -0.57 -0.17", "Se 3.96 -1.43 1.59", "Se 4.14 -1.42 -1.70", "Se -3.96 1.43 1.64", "Se -4.14 1.41 -1.70", "W -0.70 -0.49 -0.32", "Se 0.88 -1.47 -2.01", "W -2.40 2.37 -0.15", "Se -0.84 1.43 -1.94", "Se -2.42 4.21 1.61", "W 0.74 2.29 -0.19", "Se 2.14 1.20 1.63", "Se 2.50 1.38 -1.75", "Se 0.73 4.13 1.59", "Se 0.82 4.32 -1.73", "W 4.03 2.32 0.05", "W -2.39 -3.25 -0.03", "Se -0.72 -4.15 1.61", "Se -0.81 -4.29 -1.71", "W 0.84 -3.19 -0.15", "Se 2.41 -4.17 1.60", "W -4.04 -0.47 -0.01", "Se -2.18 -1.26 1.60", "Se -2.51 -1.43 -1.79"], "landing_from_below": ["Ti -1.02 -0.59 -2.59", "W 2.43 -0.66 -0.16", "Se 3.98 -1.45 1.66", "Se 4.24 -1.44 -1.71", "Se -3.94 1.40 1.53", "Se -4.18 1.48 -1.77", "W -0.23 -0.13 -0.28", "Se 1.08 -1.58 -2.08", "W -2.40 2.39 -0.21", "Se -0.83 1.72 -2.08", "Se -2.42 4.16 1.60", "W 0.64 2.43 -0.16", "Se 2.09 1.21 1.55", "Se 2.48 1.43 -1.68", "Se 0.73 4.17 1.66", "Se 0.87 4.39 -1.71", "W 4.03 2.33 0.09", "W -2.43 -3.31 -0.17", "Se -0.75 -4.11 1.53", "Se -0.81 -4.36 -1.77", "W 0.88 -3.27 -0.21", "Se 2.39 -4.18 1.60", "W -4.08 -0.44 -0.17", "Se -2.05 -1.18 1.20", "Se -2.99 -1.73 -2.18"], "top_of_the_path": ["Ti 0.62 0.40 -2.73", "W 2.38 -0.78 -0.35", "Se 3.90 -1.44 1.55", "Se 4.25 -1.51 -1.83", "Se -3.95 1.48 1.62", "Se -4.20 1.49 -1.67", "W -0.34 -0.27 -0.43", "Se 0.94 -1.87 -2.17", "W -2.41 2.45 -0.16", "Se -1.17 1.81 -2.25", "Se -2.43 4.23 1.63", "W 0.49 2.44 -0.35", "Se 1.87 1.08 1.29", "Se 2.54 1.47 -1.87", "Se 0.70 4.09 1.55", "Se 0.81 4.42 -1.82", "W 4.02 2.32 -0.01", "W -2.34 -3.26 -0.02", "Se -0.70 -4.16 1.64", "Se -0.82 -4.38 -1.66", "W 0.91 -3.32 -0.14", "Se 2.45 -4.22 1.64", "W -4.00 -0.39 -0.03", "Se -2.02 -1.15 1.43", "Se -2.32 -1.35 -1.72"]}, "notes_on_the_results": {"doubts": ["The top is a crossing of two electronic states, and not a smooth saddle. Other functionals would put that crossing elsewhere, so their single points there are probably too low."]}, "run_times": ["relaxation with r²SCAN+rVV10 in our DFT code (3 atoms): 8 s on 8 vCPUs (AMD EPYC).", "starting structures, relaxed by the learned potential PET-MAD-S 1.6 (79 atoms): 58 s on 4 vCPUs (AMD EPYC).", "r²SCAN+rVV10 relaxations in our DFT code, with searches for lower electronic states, 27 runs (79 to 80 atoms): 139 to 1,724 s each on 16 vCPUs (AMD EPYC).", "a search for resting places and paths, by the learned potential PET-MAD-S 1.6 (80 atoms): 1,463 s on 8 vCPUs (AMD EPYC).", "r²SCAN+rVV10 climbing elastic band in our DFT code, with a search for lower electronic states at its top, 4 runs (80 atoms): 1,085 to 4,610 s each on 16 vCPUs (AMD EPYC).", "single points in our DFT code, with searches for lower electronic states, by r²SCAN+rVV10, rev-vdW-DF2, RPBE, 5 runs (1 to 80 atoms): 459 to 3,935 s each on 16 vCPUs (AMD EPYC, Intel Xeon).", "HSE06+rVV10 single point in our DFT code, started from r²SCAN+rVV10's, with searches for lower electronic states, 3 runs (80 atoms): 1,514 to 6,293 s each on 16 vCPUs (AMD EPYC, Intel Xeon).", "single points in our DFT code, with searches for lower electronic states, by r²SCAN+rVV10 (79 atoms): 257 s on 16 vCPUs (AMD EPYC).", "HSE06+rVV10 single point in our DFT code, started from r²SCAN+rVV10's, with searches for lower electronic states (1 atoms): 15 s on one H100.", "r²SCAN+rVV10 single points of the free atom in our DFT code, from 2 starts of its spin, with searches for lower electronic states (1 atoms): 104 s on 8 vCPUs (AMD EPYC).", "rev-vdW-DF2 single points of the free atom in our DFT code, from 2 starts of its spin, with searches for lower electronic states (1 atoms): 72 s on 8 vCPUs (AMD EPYC).", "RPBE single points of the free atom in our DFT code, from 2 starts of its spin, with searches for lower electronic states (1 atoms): 42 s on 8 vCPUs (AMD EPYC).", "HSE06+rVV10 single points of the free atom in our DFT code, from 2 starts of its spin, with searches for lower electronic states (1 atoms): 213 s on 8 vCPUs (AMD EPYC).", "HSE06+rVV10 single point in our DFT code, started from r²SCAN+rVV10's, with searches for lower electronic states (79 atoms): 45 s on one H200.", "r²SCAN+rVV10 relaxation of the solid metal in our DFT code (2 atoms): 10 s on 8 vCPUs (AMD EPYC)."]}